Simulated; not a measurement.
{"material": "amorphous SiO₂/largely crystalline HfO₂ with an oxide layer of 50% In and 50% Na", "family": "dipole layers between amorphous silica and largely crystalline hafnia", "design": {"dopant": "Na", "codopant": "In", "share": 50}, "added_cations_1e14_per_cm2": {"In": 3.63, "Na": 3.63}, "method": "Learned potentials made this structure. NEP89 quenched the two films, and PET-MAD relaxed them, and then, with every mass set to 25 u, melted the middle of the stack at 5000 K, held it at 3200 K for 4.5 ps, cooled it to 1400 K in 9 ps and then to 100 K, and relaxed it. r²SCAN at 500 eV (PAW, Γ point, dipole correction) then relaxed it for up to 12 steps, towards 0.12 eV/Å. Atoms tagged 0 stayed where the potentials put them, and those tagged 2 moved as one body. The undoped stacks' and crystalline oxides' values were calculated beforehand in the DFT code, with the same PAW files. A threshold shift is the vacuum step of a blank, which is the same stack with a layer of HfO₂, less this stack's.", "check_against_measurements": "This method missed its check: for six elements, differences between mean shifts were 0.32 V off, where 0.25 was allowed and predicting no change gives 0.44. That supports a large change's direction, and not its size. The other quantities are unchecked. No measured shift was compared for In. No measured shift was compared for Na.", "limits": "There is no silicon channel, gate metal or fixed charge, and the layer was put at the interface by hand. The potentials have no explicit long-range electrostatics. PET-MAD's energies favour large dipoles more than r²SCAN's do, so it probably exaggerates differences between layers. The slab's free faces can set its gap. The melt's height is fixed by an assumed volume for each oxide, which the added thickness mostly repeats.", "note": "This is one small glass. Its step scatters from glass to glass by 0.6 to 1.2 V, depending on the layer, so only the mean of many is a prediction. A state's shares are as the DFT code divides it among the atoms, and another division would give other shares.", "zero_of_the_shifts": "The blank only adds HfO₂ to HfO₂, which should shift nothing, yet its vacuum step lies 0.26 ± 0.05 V from that of the stack with no layer, for an unknown cause. So the zero of these shifts is unsure by about that much, and those from the blank were mostly more negative than the measured ones.", "threshold_shift_of_all_cells_V": {"mean": -0.918, "standard_error": 0.085, "cells": 128, "mean_from_the_stack_with_no_layer": -0.653}, "r2SCAN": {"vacuum_step_hafnia_less_silica_eV": -1.145, "slab_gap_eV": 3.341, "highest_filled_state_shares": {"O": 0.94, "Si": 0.04, "Hf": 0.0, "Na": 0.02, "In": 0.0}, "lowest_empty_state_shares": {"O": 0.54, "Si": 0.03, "Hf": 0.08, "Na": 0.02, "In": 0.33}, "threshold_shift_V": 0.348, "largest_force_left_eV_per_angstrom": 0.119, "dopants": {"In": {"effective_coordination_number": 4.25, "oxygen_bond_angstrom": 2.102, "share_of_its_oxygens_on_Si": 0.38, "share_of_its_oxygens_on_Hf": 0.75}, "Na": {"effective_coordination_number": 4.62, "oxygen_bond_angstrom": 2.372, "share_of_its_oxygens_on_Si": 0.5, "share_of_its_oxygens_on_Hf": 0.65}}, "Si_O_Si_bridges": 43, "oxygens_on_one_Si": 10, "O_O_bonds": 0}, "structure_from_the_learned_potentials": {"cell_angstrom": [10.5, 10.5, 28.0], "elements": "O Si O O Si O O O Si O O O Si Si O O Si O O Si Si Si O O O O O O O Si Si O O Si O Si Si O Si O O O O O O O Si O O Si O Si O Si O Si O O O Si O O O Si O O Si Si O O O O O O Hf O O Hf O Hf O Hf O O Hf O O O O O O Hf O O Hf Hf O O Hf O Hf O O O O O O Hf Hf Hf O Hf O Hf Hf O Hf O O O O Hf O O O Hf Hf O O Hf O O O Hf O O Hf O O O Hf O O O O O O Na Na In In O O In O O In Na Na O", "tags": "1110100111100111100000000110110111001101000010001111101001101001000010112221222212112121221121211111221121111122211211221122122112221211122212211111111111111111", "positions_angstrom": [[5.623, 5.188, 13.603], [0.973, 6.683, 11.724], [5.932, 6.091, 8.942], [5.727, 4.44, 7.092], [5.917, 8.3, 10.772], [9.86, 3.636, 5.692], [4.069, 10.345, 7.431], [7.382, 7.932, 10.152], [1.393, 4.062, 11.267], [6.772, 3.741, 9.376], [5.652, 7.342, 12.071], [3.89, 1.062, 5.089], [5.192, 7.603, 5.876], [5.901, 0.98, 10.867], [1.024, 4.539, 9.727], [3.183, 5.852, 9.003], [1.549, 5.954, 9.045], [2.062, 2.992, 5.441], [9.553, 6.292, 5.85], [6.739, 4.906, 8.25], [4.602, 10.347, 5.886], [10.162, 10.208, 6.318], [0.714, 2.523, 7.629], [4.682, 3.587, 5.004], [3.867, 2.398, 7.347], [3.7, 6.956, 13.988], [2.475, 2.872, 11.253], [0.279, 1.008, 5.521], [8.984, 2.405, 8.989], [8.519, 8.675, 9.217], [3.622, 2.554, 5.727], [1.077, 7.07, 10.138], [5.012, 1.723, 11.935], [5.233, 6.767, 13.537], [6.201, 0.14, 6.053], [4.479, 6.776, 8.72], [5.671, 8.94, 15.464], [0.585, 1.473, 10.059], [4.22, 1.172, 8.373], [3.053, 0.987, 9.503], [7.399, 4.626, 5.116], [4.439, 8.884, 5.178], [8.222, 4.952, 7.563], [5.248, 6.187, 5.082], [5.552, 1.234, 9.253], [1.017, 6.368, 7.558], [5.783, 4.693, 5.5], [9.318, 7.638, 8.186], [5.634, 8.159, 16.935], [9.34, 4.584, 12.417], [1.811, 0.351, 11.952], [2.075, 1.347, 10.719], [0.884, 9.757, 14.449], [8.778, 4.847, 6.017], [5.92, 9.868, 11.154], [7.301, 9.563, 6.556], [8.658, 9.953, 5.777], [0.175, 3.628, 12.264], [6.939, 10.038, 15.42], [10.303, 7.266, 6.942], [7.43, 1.604, 10.916], [10.142, 0.188, 7.872], [4.367, 7.405, 7.247], [7.949, 2.909, 10.125], [7.586, 9.566, 8.159], [0.325, 8.695, 6.288], [10.347, 1.604, 8.64], [0.586, 2.57, 6.013], [8.434, 4.031, 11.203], [6.732, 8.081, 6.154], [9.532, 9.398, 10.221], [4.637, 7.997, 9.79], [8.849, 9.522, 20.981], [5.35, 6.799, 21.18], [1.85, 8.273, 22.566], [8.73, 0.042, 17.333], [3.592, 1.878, 22.99], [0.096, 0.437, 21.46], [5.343, 4.27, 20.984], [0.096, 5.686, 21.467], [6.234, 7.627, 14.56], [5.352, 8.272, 22.571], [3.597, 8.312, 18.844], [0.391, 3.226, 18.407], [7.098, 0.435, 21.467], [3.717, 5.543, 19.325], [7.095, 1.875, 22.995], [3.323, 3.282, 18.37], [0.1, 9.568, 22.933], [1.848, 6.799, 21.178], [1.688, 5.679, 17.259], [6.988, 1.275, 17.22], [1.846, 1.549, 21.174], [1.308, 8.012, 12.548], [8.844, 3.022, 22.571], [1.917, 9.342, 18.657], [9.01, 9.503, 13.32], [0.738, 6.871, 14.932], [9.081, 9.891, 15.204], [7.219, 8.075, 18.902], [1.844, 3.021, 22.567], [7.103, 9.569, 22.944], [10.483, 0.24, 19.335], [1.778, 0.609, 17.461], [3.599, 7.129, 22.99], [5.258, 0.141, 17.333], [8.474, 2.562, 18.015], [5.29, 4.351, 18.75], [8.81, 9.294, 18.958], [10.284, 1.472, 17.734], [0.096, 1.874, 22.991], [3.597, 5.686, 21.465], [8.848, 6.799, 21.179], [3.747, 1.51, 17.638], [1.873, 4.599, 18.848], [8.846, 1.552, 21.178], [0.243, 6.977, 16.827], [7.125, 5.169, 19.281], [3.602, 9.571, 22.942], [0.101, 7.126, 22.994], [4.209, 9.406, 14.966], [9.018, 4.366, 18.821], [5.355, 9.52, 20.985], [5.348, 1.548, 21.181], [7.08, 0.148, 19.308], [8.85, 8.273, 22.568], [7.097, 5.684, 21.468], [5.653, 2.49, 18.174], [9.019, 5.643, 17.233], [3.597, 0.435, 21.464], [7.087, 4.317, 22.945], [1.854, 9.52, 20.981], [3.407, 1.837, 15.658], [5.344, 3.023, 22.57], [0.07, 5.531, 19.429], [3.589, 0.283, 19.317], [5.357, 9.267, 18.847], [8.838, 4.272, 20.987], [7.101, 7.125, 22.996], [1.844, 4.27, 20.984], [2.173, 8.149, 14.58], [0.089, 4.317, 22.941], [3.592, 4.32, 22.942], [6.813, 2.32, 15.549], [5.923, 5.146, 16.871], [1.88, 8.401, 16.705], [0.058, 8.27, 18.55], [8.591, 7.2, 13.659], [5.064, 1.067, 14.087], [0.06, 9.727, 11.964], [6.818, 4.238, 14.968], [10.205, 1.23, 15.7], [2.015, 5.424, 11.944], [7.254, 6.786, 17.242], [8.55, 4.712, 13.812], [8.984, 8.111, 16.127], [1.739, 0.892, 15.19], [4.656, 3.893, 11.81], [3.706, 6.798, 17.139], [9.954, 6.108, 12.079]]}, "structure_after_r2SCAN": {"cell_angstrom": [10.5, 10.5, 28.0], "elements": "O Si O O Si O O O Si O O O Si Si O O Si O O Si Si Si O O O O O O O Si Si O O Si O Si Si O Si O O O O O O O Si O O Si O Si O Si O Si O O O Si O O O Si O O Si Si O O O O O O Hf O O Hf O Hf O Hf O O Hf O O O O O O Hf O O Hf Hf O O Hf O Hf O O O O O O Hf Hf Hf O Hf O Hf Hf O Hf O O O O Hf O O O Hf Hf O O Hf O O O Hf O O Hf O O O Hf O O O O O O Na Na In In O O In O O In Na Na O", "tags": "1110100111100111100000000110110111001101000010001111101001101001000010112221222212112121221121211111221121111122211211221122122112221211122212211111111111111111", "positions_angstrom": [[5.714, 5.235, 13.329], [1.119, 6.844, 11.599], [5.93, 6.09, 8.945], [5.727, 4.44, 7.092], [5.909, 8.363, 10.687], [9.86, 3.636, 5.692], [4.069, 10.345, 7.431], [7.392, 7.947, 10.135], [1.496, 4.228, 11.229], [6.8, 3.779, 9.41], [5.52, 7.419, 11.932], [3.89, 1.062, 5.089], [5.192, 7.603, 5.876], [5.904, 1.029, 10.779], [1.004, 4.636, 9.716], [3.214, 5.816, 8.982], [1.59, 5.998, 9.005], [2.062, 2.992, 5.441], [9.553, 6.292, 5.85], [6.739, 4.906, 8.25], [4.602, 10.347, 5.886], [10.162, 10.208, 6.318], [0.714, 2.523, 7.629], [4.682, 3.587, 5.004], [3.867, 2.398, 7.347], [3.843, 6.98, 14.036], [2.572, 3.046, 11.107], [0.279, 1.008, 5.521], [8.996, 2.389, 9.01], [8.525, 8.68, 9.196], [3.622, 2.554, 5.727], [1.202, 7.203, 10.014], [4.906, 1.754, 11.754], [5.315, 6.801, 13.411], [6.201, 0.14, 6.053], [4.479, 6.776, 8.72], [5.952, 9.079, 15.064], [0.643, 1.442, 10.057], [4.22, 1.172, 8.373], [3.086, 0.976, 9.526], [7.399, 4.626, 5.116], [4.439, 8.884, 5.178], [8.222, 4.952, 7.563], [5.248, 6.187, 5.082], [5.604, 1.262, 9.161], [1.017, 6.368, 7.558], [5.783, 4.693, 5.5], [9.318, 7.638, 8.186], [5.88, 8.387, 16.577], [9.494, 4.731, 12.321], [1.86, 0.681, 12.079], [2.16, 1.51, 10.709], [1.02, 9.897, 14.279], [8.778, 4.847, 6.017], [5.961, 9.927, 11.065], [7.301, 9.563, 6.556], [8.658, 9.953, 5.777], [0.338, 3.772, 12.273], [7.23, 10.122, 14.987], [10.303, 7.266, 6.942], [7.408, 1.696, 10.955], [10.142, 0.188, 7.872], [4.367, 7.405, 7.247], [7.99, 2.958, 10.143], [7.586, 9.566, 8.159], [0.325, 8.695, 6.288], [10.347, 1.604, 8.64], [0.586, 2.57, 6.013], [8.603, 4.076, 11.143], [6.732, 8.081, 6.154], [9.567, 9.44, 10.129], [4.638, 8.07, 9.691], [9.151, 9.854, 20.449], [5.652, 7.131, 20.648], [2.153, 8.605, 22.034], [9.054, 0.411, 16.841], [3.894, 2.209, 22.458], [0.398, 0.769, 20.928], [5.645, 4.602, 20.452], [0.399, 6.018, 20.935], [6.46, 7.642, 14.296], [5.654, 8.604, 22.039], [3.886, 8.618, 18.454], [0.662, 3.491, 17.984], [7.4, 0.767, 20.935], [3.996, 5.806, 18.815], [7.398, 2.207, 22.463], [3.622, 3.57, 17.72], [0.402, 9.9, 22.401], [2.15, 7.13, 20.646], [2.015, 5.874, 16.732], [7.258, 1.546, 16.827], [2.148, 1.881, 20.642], [1.516, 8.212, 12.321], [9.146, 3.354, 22.039], [2.211, 9.668, 18.229], [9.145, 9.541, 13.05], [0.796, 7.148, 14.689], [9.41, 10.099, 14.883], [7.488, 8.398, 18.524], [2.146, 3.353, 22.035], [7.405, 9.9, 22.411], [10.762, 0.573, 18.809], [2.048, 0.871, 16.947], [3.901, 7.461, 22.458], [5.504, 0.409, 16.794], [8.765, 2.883, 17.46], [5.55, 4.585, 18.272], [9.115, 9.573, 18.401], [10.628, 1.777, 17.166], [0.398, 2.206, 22.459], [3.9, 6.018, 20.933], [9.151, 7.131, 20.647], [3.972, 1.754, 17.022], [2.191, 4.823, 18.322], [9.149, 1.884, 20.646], [0.487, 7.151, 16.653], [7.412, 5.49, 18.768], [3.904, 9.903, 22.41], [0.403, 7.458, 22.462], [4.504, 9.522, 14.516], [9.311, 4.612, 18.326], [5.657, 9.852, 20.453], [5.65, 1.88, 20.649], [7.378, 0.471, 18.778], [9.153, 8.604, 22.036], [7.399, 6.016, 20.936], [5.918, 2.731, 17.753], [9.249, 5.859, 16.742], [3.899, 0.767, 20.932], [7.389, 4.649, 22.413], [2.156, 9.852, 20.448], [3.585, 2.047, 15.058], [5.646, 3.355, 22.038], [0.377, 5.876, 18.837], [3.869, 0.616, 18.79], [5.616, 9.575, 18.356], [9.14, 4.604, 20.455], [7.403, 7.457, 22.464], [2.146, 4.602, 20.452], [2.339, 8.314, 14.394], [0.391, 4.649, 22.409], [3.895, 4.652, 22.41], [6.972, 2.461, 15.104], [6.162, 5.395, 16.455], [2.169, 8.577, 16.408], [0.392, 8.557, 18.265], [8.783, 7.319, 13.554], [5.402, 1.163, 13.858], [0.183, 9.838, 11.77], [6.969, 4.413, 14.713], [10.48, 1.575, 15.125], [2.159, 5.59, 11.844], [7.498, 7.029, 16.925], [8.707, 4.944, 13.685], [9.244, 8.46, 16.116], [1.914, 1.239, 14.324], [4.798, 3.966, 11.643], [3.997, 7.028, 16.709], [10.112, 6.239, 11.92]]}, "run_times": ["melt and quench of 2 cells with the learned potential PET-MAD, 64 runs (160 atoms): 1,886 to 6,805 s each on 4 vCPUs (AMD EPYC, Intel Xeon).", "r²SCAN relaxation, 128 runs (160 atoms): 115 to 591 s each on 16 vCPUs (AMD EPYC, Intel Xeon).", "HSE06 single point, 4 runs (160 atoms): 429 to 851 s each on 16 vCPUs (AMD EPYC, Intel Xeon)."]}